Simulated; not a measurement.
{"property": "adsorption energy", "adsorbate": "TaBr5", "adsorbate_name": "tantalum pentabromide", "adsorbate_formula": "Br5Ta", "surface": "bare Cu(111)", "series": ["Adsorption of compounds of Ta on bare Cu(111), changing the ligands", "Adsorption of TaBr5 on the metals, nitrides and oxides that meet in selective deposition, changing the surface"], "definition": "The energy of the slab with one adsorbate, less those of the relaxed clean slab and the free adsorbate, so that a negative one means binding. It has no zero-point, thermal or spin–orbit term.", "method": "Plane-wave PAW DFT, with a dipole correction and Gaussian smearing of 0.2 eV, extrapolated to none. r²SCAN+rVV10 relaxed the slabs at a cutoff of 570 eV with a shifted 2×2 mesh, and their energies are single points with a shifted 4×4 mesh. rev-vdW-DF2 and vdW-DF2 each relaxed the lowest structure and its references again, with no search of its own (so a looser form may be lower in it) and with the slab scaled to its own lattice, at 510 eV (570 for vdW-DF2). The free adsorbate is in a box, at Γ with 0.01 eV of smearing. The DFT code's cutoffs are the middle of a smooth edge, and its single points have its search for lower electronic states. The slab's runs have no spin.", "slab": "The slab was cut from the bulk crystal, with 4 atomic layers. The lowest 2 are held at the bulk's places. Its cell has 64 Cu, and one adsorbate on one side, which is 1.14 per nm².", "search": "The learned potential PET-MAD with D3 and another learned potential proposed poses from 208 starts and 48 further moves. DFT took a few steps in 10 trials, and went on to relax 3. The search was for the whole molecule, and didn't look for its reactions, whose products may lie much lower. Starts were put in contact, so a barrier may lie between the gas and a structure here.", "known_errors": "Against 16 measured energies of NH₃ and small organic molecules on Cu, Ag, Au and Pt, r²SCAN+rVV10 failed our check. It missed them by 0.22 eV on average (31% of their mean), always binding too strongly, and changes between like cases by 0.22 eV (42%). The other methods' errors in the energies were 11% in rev-vdW-DF2, 34% in vdW-DF2 and 55% in RPBE (4 cases). None of those adsorbates had Br or Ta. Against the RPA on its own structures, on Cu, Ru, Mo and TiN, r²SCAN+rVV10 bound molecules more strongly by 0.42 eV on average (44%, in 38 cases), and atoms and radicals by 0.45 eV (12%, in 17). rev-vdW-DF2 did so by 21% and 13%. In 70 random cases, two searches that were at least as thorough as this one differed by over 0.05 eV in five (by up to 1.2 eV, or about 50%), and in a sixth only one of them found a minimum with the molecule whole. So a lower structure is missed in a few per cent or more. In 25 cases, 1.3 to 2 times the area moved the energy by 0.02 eV on average (1%), and 0.19 at most. On ten metallic faces two more held layers moved CO's and O's energies by 0.06 eV on average (2%), and by 0.13 at most.", "adsorption_energy_eV": {"r²SCAN+rVV10": -2.38, "rev-vdW-DF2": -1.78, "vdW-DF2": -0.64}, "agreement": "The 3 functionals agree on the sign. They span 1.74 eV, or 73% of r²SCAN+rVV10's value.", "log10_of_the_desorption_rate_per_s": {"about": "Only an estimate, which takes the binding energy for the barrier. Its prefactor of 1e16 per second is assumed, and could be off by two or three powers of ten. Each 0.1 eV of error in the energy is about another, and r²SCAN+rVV10 mostly binds too strongly, so the true rate is probably higher, and may lie outside the range. A reaction may come first.", "150 °C": {"r²SCAN+rVV10": -12, "range_over_the_functionals": [-12, 8]}, "300 °C": {"r²SCAN+rVV10": -5, "range_over_the_functionals": [-5, 10]}}, "in_r²SCAN+rVV10": {"geometry": {"about": "A bond here is a distance within 0.4 Å of the sum of two covalent radii, or 0.3 Å with H.", "binding": "Its Ta is bonded to 3 Cu of the surface; 2 of its Br are each bonded to 1 Cu of the surface; 2 of its Br are each bonded to 2 Cu of the surface.", "bonds_to_the_surface": {"adsorbate Ta (which had bonds to 5 Br) to surface Cu": {"ang": [2.52, 2.91, 2.93], "bond_index_ICOBI": [0.43, 0.19, 0.18]}, "adsorbate Br (which had bonds to 1 Ta) to surface Cu": {"ang": [2.51, 2.52, 2.58, 2.6, 2.63, 2.69], "bond_index_ICOBI": [0.13, 0.13, 0.13, 0.12, 0.11, 0.09]}}, "height_of_its_lowest_Ta_over_the_outermost_Cu_ang": 2.28, "its_most_changed_bonds_free_and_adsorbed_ang": {"Br–Ta": [[2.42, 2.662], [2.476, 2.646], [2.421, 2.548], [2.42, 2.513]]}, "largest_move_in_the_slab_but_for_H_ang": {"Cu": 0.13}, "shortest_distance_to_its_periodic_images_ang": 5.2}, "parts_of_the_energy_eV": {"straining_the_slab": 0.13, "straining_the_adsorbate": 1.98, "between_its_periodic_images_without_the_slab": -0.03, "joining_the_two_in_those_shapes": -4.46}, "rVV10's_term_within_the_whole_eV": -0.96, "bader_charges_e": {"net_on_the_adsorbate's_atoms": -0.51, "at_its_closest_bonds_before_and_after": {"adsorbate Ta (which had bonds to 5 Br)": [2.28, 1.92], "adsorbate Br (which had bonds to 1 Ta)": [-0.44, -0.47], "surface Cu": [-0.03, -0.25]}}, "dipole_of_the_free_adsorbate_debye": 0.01, "work_function_clean_and_covered_eV": [4.93, 5.18], "d_band_centre_of_the_clean_site_from_the_fermi_level_eV": {"Cu": -2.6}, "vibrations": {"about": "Harmonic and unscaled. The slab is fixed but for atoms bonded to the adsorbate (unless 6.5 or more times as heavy as their partner), so some modes are partly the slab's. The zero-point change is with all of it fixed. The adsorbed list has only modes with over 12% of their kinetic energy on the adsorbate, so it may lack the Cu–Ta and Br–Cu stretching against the surface, in which mostly the slab's lighter atom moves. Modes against the surface are rough, and those under 100 cm⁻¹ aren't listed.", "free_per_cm": [277, 276, 251, 245, 195, 118, 118, 116], "adsorbed_per_cm": [238, 219, 211, 192, 188, 160, 160, 158, 154, 153, 147, 143, 134, 132, 124, 123, 112, 108, 100], "change_of_zero_point_energy_on_adsorption_eV": 0.0}, "other_relaxed_structures": [{"binding": "Its Ta is bonded to 3 Cu of the surface; 2 of its Br are each bonded to 1 Cu of the surface; 2 of its Br are each bonded to 2 Cu of the surface.", "closest_bonds": ["adsorbate Ta (which had bonds to 5 Br) to surface Cu, 2.52 Å", "adsorbate Ta (which had bonds to 5 Br) to surface Cu, 2.91 Å"], "energy_from_the_same_zero_eV": -2.33}], "structure": {"about": "In Å, from the slab's nearest atom, with z along the outward normal.", "cell_ang": [[10.07, 0.0, 0.0], [-5.035, 8.721, 0.0], [0.0, 0.0, 27.0]], "adsorbate": ["Ta 1.89 -0.39 2.20", "Br 4.46 -1.09 2.24", "Br 2.63 2.15 2.27", "Br -0.54 0.33 2.43", "Br 2.16 -0.29 4.70", "Br 1.24 -2.86 2.44"], "nearest_atoms_of_the_slab": ["Cu 0.00 0.00 0.00", "Cu 1.27 -2.20 0.01", "Cu 2.50 -0.03 -0.22", "Cu 3.79 2.17 -0.03", "Cu 5.06 -0.01 -0.04", "Cu 3.80 -2.20 -0.04", "Cu 1.28 2.18 -0.04", "Cu 6.32 -2.21 -0.11", "Cu -1.26 2.19 -0.10", "Cu 0.00 -4.38 -0.11", "Cu 2.53 -4.39 -0.09", "Cu -2.52 -0.02 -0.11", "Cu 2.53 4.37 -0.11", "Cu -1.27 -2.20 -0.12"]}}, "as_the_other_functionals_relaxed_it": {"rev-vdW-DF2": {"lattice_longer_by_percent": 1.3, "bond_from_its_Ta_to_Cu_ang": 2.56}, "vdW-DF2": {"lattice_longer_by_percent": 5.4, "binding": "Its Br is near enough to the surface's Cu for a long or partial bond.", "distance_from_its_Br_to_Cu_ang": 3.19}}, "orbital_levels_from_the_vacuum_eV": {"about": "An empty level within 1.2 eV of the vacuum is left out.", "r²SCAN+rVV10": {"free_adsorbate": {"highest_filled": -7.33, "lowest_empty": -4.36}}}, "runs_below": "They are those on the slab with its adsorbate, and any that ran out of memory. The references' had like inputs, and are left out with their warnings. The first steps were stopped after six on purpose, which the DFT code can call a failure.", "run_times": ["relaxations with a learned potential, and not DFT (70 atoms): 19 s on one shared H100.", "search for poses with the learned potential PET-MAD-S 1.6.0 and D3 (70 atoms): 1,009 s on 16 vCPUs (AMD EPYC).", "r²SCAN+rVV10 first steps from several poses in the DFT code, 3 runs (70 atoms): 399 to 1,870 s each on 8 vCPUs (AMD EPYC).", "r²SCAN+rVV10 relaxation (70 atoms): 266 s on 8 vCPUs (AMD EPYC).", "r²SCAN+rVV10 forces at displaced structures, for vibrations, in the DFT code (70 atoms): 4,068 s on 8 vCPUs (AMD EPYC).", "r²SCAN+rVV10 single point, 2 runs (70 atoms): 435 to 822 s each on 16 vCPUs (AMD EPYC, Intel Xeon).", "rev-vdW-DF2 relaxation (70 atoms): 148 s on 8 vCPUs (AMD EPYC).", "rev-vdW-DF2 single point (70 atoms): 115 s on 16 vCPUs (AMD EPYC).", "vdW-DF2 relaxation (70 atoms): 375 s on 8 vCPUs (AMD EPYC).", "vdW-DF2 single point (70 atoms): 86 s on 16 vCPUs (AMD EPYC)."]}